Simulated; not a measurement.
{"material": "amorphous SiO₂/largely crystalline HfO₂ with an oxide layer of 50% B and 50% Ca, at 10.9×10¹⁴ cations/cm²", "family": "thinner and thicker dipole layers between amorphous silica and largely crystalline hafnia", "design": {"dopant": "B", "codopant": "Ca", "share": 50, "cations": 12}, "added_cations_1e14_per_cm2": {"B": 5.44, "Ca": 5.44}, "method": "Learned potentials made this structure. NEP89 quenched the two films, and PET-MAD relaxed them, and then, with every mass set to 25 u, melted the middle of the stack at 5000 K, held it at 3200 K for 4.5 ps, cooled it to 1400 K in 9 ps and then to 100 K, and relaxed it. r²SCAN at 500 eV (PAW, Γ point, dipole correction) then relaxed it for up to 12 steps, towards 0.12 eV/Å. Atoms tagged 0 stayed where the potentials put them, and those tagged 2 moved as one body. The undoped stacks' and crystalline oxides' values were calculated beforehand in the DFT code, with the same PAW files. A threshold shift is the vacuum step of a blank, which is the same stack with a layer of HfO₂, less this stack's. The blank's layer has as many cations as this one. What HSE06 adds to the blank is taken from a blank with eight. No cell was tested for whether bonds still join the silica to the hafnia.", "check_against_measurements": "At this dose the method failed its check. With La, Al and Y, mean shifts from the blank were 0.37 V off, where predicting no shift gives 0.29, though the three came out in the measured order. From the stack with no layer, which wasn't the check's zero, they were 0.20 V off. The measured values were interpolated or scaled from other doses, and the other elements and quantities are unchecked at this one. No measured shift was compared for B. No measured shift was compared for Ca.", "limits": "There is no silicon channel, gate metal or fixed charge, and the layer was put at the interface by hand. The potentials have no explicit long-range electrostatics. PET-MAD's energies favour large dipoles more than r²SCAN's do, so it probably exaggerates differences between layers. The slab's free faces can set its gap. The melt's height is fixed by an assumed volume for each oxide, which the added thickness mostly repeats.", "note": "This is one small glass. Its step scatters from glass to glass by 0.6 to 1.2 V, depending on the layer, so only the mean of many is a prediction. A state's shares are as the DFT code divides it among the atoms, and another division would give other shares.", "zero_of_the_shifts": "The blank only adds HfO₂ to HfO₂, which should shift nothing, yet its vacuum step lies 0.41 ± 0.05 V from that of the stack with no layer, for an unknown cause. So the zero of these shifts is unsure by about that much, and those from the blank were mostly more negative than the measured ones.", "threshold_shift_of_all_cells_V": {"mean": -0.853, "standard_error": 0.074, "cells": 128, "mean_from_the_stack_with_no_layer": -0.443}, "r2SCAN": {"vacuum_step_hafnia_less_silica_eV": -1.354, "slab_gap_eV": 4.265, "highest_filled_state_shares": {"O": 0.94, "Si": 0.01, "Hf": 0.01, "B": 0.03, "Ca": 0.02}, "lowest_empty_state_shares": {"O": 0.39, "Si": 0.0, "Hf": 0.61, "B": 0.0, "Ca": 0.0}, "threshold_shift_V": 0.325, "largest_force_left_eV_per_angstrom": 0.197, "dopants": {"B": {"effective_coordination_number": 2.9, "oxygen_bond_angstrom": 1.372, "share_of_its_oxygens_on_Si": 0.5, "share_of_its_oxygens_on_Hf": 0.12}, "Ca": {"effective_coordination_number": 5.93, "oxygen_bond_angstrom": 2.445, "share_of_its_oxygens_on_Si": 0.43, "share_of_its_oxygens_on_Hf": 0.54}}, "Si_O_Si_bridges": 39, "oxygens_on_one_Si": 18, "O_O_bonds": 0}, "structure_from_the_learned_potentials": {"cell_angstrom": [10.5, 10.5, 30.0], "elements": "O Si O Si O O Si Si O Si O Si O O O O Si O O O O Si Si O O O Si O O O O O Si O O O O Si O O O O Si O O Si Si Si O O O Si O O Si O O O O O O Si Si O O O O O Si Si Si Si O Hf O O Hf O O O Hf Hf O O O Hf O Hf O Hf O O Hf O O O O Hf O O O O O Hf Hf O O Hf Hf O O Hf Hf O Hf O O Hf O O O O O O O O Hf O Hf O Hf O O O O O O Hf O O O Hf Hf Hf O O B O O B Ca O O O Ca O B Ca O Ca O B O O O B Ca Ca B O O", "tags": "001110000111110001010111100110010101011101101011111100110110000000000011112222222112121111212222121111112121222222222121111222211122121211112111111111111111111111111111111", "positions_angstrom": [[10.264, 2.8, 5.56], [2.263, 7.018, 7.104], [5.427, 3.084, 15.19], [8.697, 1.147, 10.813], [4.464, 5.057, 9.205], [3.798, 2.827, 8.349], [10.419, 5.594, 7.599], [8.931, 3.667, 6.068], [3.517, 6.931, 6.101], [2.906, 6.779, 17.665], [4.831, 0.71, 10.848], [4.056, 1.702, 11.881], [8.527, 2.868, 14.499], [5.478, 8.819, 10.434], [2.628, 7.058, 8.684], [5.298, 7.05, 7.925], [6.586, 6.3, 8.517], [9.626, 1.467, 16.618], [7.691, 7.498, 8.582], [8.736, 6.887, 10.956], [1.378, 5.684, 6.921], [9.698, 0.036, 17.291], [4.752, 7.95, 11.584], [10.222, 0.543, 10.828], [0.946, 10.449, 14.114], [4.754, 1.205, 6.408], [3.985, 2.627, 6.744], [7.452, 0.236, 10.271], [3.011, 1.224, 15.128], [5.816, 10.239, 8.378], [1.142, 0.468, 6.19], [6.066, 7.243, 12.243], [9.658, 3.0, 8.63], [2.629, 1.342, 12.591], [2.437, 2.69, 6.196], [0.905, 2.633, 14.43], [10.167, 6.987, 8.376], [7.262, 6.283, 11.551], [8.915, 2.496, 9.946], [4.462, 7.114, 17.291], [7.506, 3.908, 5.282], [1.542, 7.7, 12.925], [5.9, 10.308, 9.994], [3.308, 9.922, 7.5], [9.048, 0.109, 14.189], [5.055, 7.336, 6.338], [0.478, 9.778, 10.106], [9.054, 7.514, 9.454], [6.646, 5.787, 10.106], [8.194, 1.595, 12.264], [9.643, 8.904, 9.915], [3.569, 3.751, 9.619], [1.452, 8.335, 6.596], [1.031, 9.946, 8.596], [3.256, 6.04, 9.721], [3.847, 3.023, 10.998], [5.306, 8.948, 6.114], [2.266, 4.73, 9.939], [7.808, 5.501, 12.825], [5.923, 6.235, 5.472], [10.247, 4.506, 8.782], [1.723, 9.815, 7.175], [6.281, 4.722, 6.043], [6.855, 5.044, 7.533], [4.933, 3.802, 6.115], [8.547, 2.899, 7.451], [9.44, 5.187, 6.378], [0.447, 2.175, 8.045], [0.943, 2.064, 6.475], [4.836, 10.209, 7.072], [1.809, 1.375, 14.042], [8.214, 1.45, 13.858], [8.034, 3.743, 17.052], [0.884, 9.308, 19.312], [0.773, 6.388, 24.654], [0.768, 8.83, 24.716], [9.522, 2.442, 24.293], [2.519, 6.437, 22.696], [4.268, 6.387, 24.653], [2.52, 1.19, 22.712], [2.519, 7.683, 24.285], [10.063, 3.433, 15.808], [9.208, 2.996, 19.622], [9.519, 9.162, 22.903], [6.756, 6.593, 16.59], [6.022, 2.442, 24.294], [4.321, 7.79, 20.559], [5.902, 1.231, 20.588], [7.703, 7.908, 20.758], [2.623, 6.735, 20.61], [6.016, 6.441, 22.695], [6.394, 2.791, 19.297], [0.772, 5.024, 23.178], [2.52, 3.908, 22.896], [7.77, 8.83, 24.718], [0.77, 3.586, 24.712], [4.529, 3.804, 17.267], [9.52, 7.686, 24.286], [7.822, 0.247, 20.967], [2.86, 5.584, 18.815], [6.209, 0.107, 18.935], [4.357, 2.552, 20.768], [4.291, 0.073, 21.038], [9.522, 6.742, 20.565], [4.27, 10.276, 23.194], [0.696, 10.475, 21.073], [9.522, 6.438, 22.699], [0.628, 3.955, 19.366], [7.771, 10.278, 23.196], [6.021, 3.912, 22.899], [7.771, 1.144, 24.671], [2.52, 2.439, 24.294], [0.77, 10.276, 23.195], [9.524, 3.908, 22.894], [7.773, 5.024, 23.175], [0.773, 1.142, 24.67], [4.268, 8.828, 24.714], [9.667, 1.361, 20.687], [4.271, 1.142, 24.669], [2.368, 0.175, 19.106], [4.222, 5.262, 21.042], [9.546, 8.157, 19.016], [9.532, 5.534, 18.932], [6.021, 9.166, 22.906], [7.774, 3.587, 24.709], [6.02, 1.194, 22.712], [6.019, 7.684, 24.285], [2.384, 7.963, 18.732], [7.758, 9.274, 19.197], [9.695, 0.238, 18.988], [4.27, 5.024, 23.177], [2.519, 9.162, 22.903], [7.821, 5.322, 20.997], [9.521, 1.188, 22.713], [0.867, 7.828, 20.774], [7.768, 6.389, 24.649], [0.798, 2.502, 20.887], [2.584, 1.48, 20.58], [0.812, 5.313, 20.941], [3.651, 9.817, 16.441], [4.269, 3.585, 24.71], [7.778, 4.311, 18.915], [4.37, 3.989, 19.32], [6.02, 6.71, 20.58], [5.068, 2.109, 13.069], [9.666, 5.356, 15.235], [2.222, 8.516, 12.135], [3.628, 8.789, 12.439], [0.58, 3.894, 17.412], [5.691, 2.085, 14.245], [7.117, 1.505, 17.076], [2.51, 3.082, 19.246], [1.668, 9.207, 11.044], [6.304, 7.908, 18.573], [7.313, 4.952, 15.069], [0.453, 9.526, 17.174], [4.755, 2.842, 16.411], [9.975, 6.993, 16.823], [5.978, 5.363, 19.089], [2.083, 8.609, 15.117], [3.757, 6.804, 11.013], [10.175, 9.836, 14.324], [6.689, 1.164, 14.508], [1.864, 6.793, 16.474], [10.133, 8.536, 14.676], [3.733, 0.592, 16.118], [4.259, 9.397, 18.697], [9.959, 6.629, 13.296], [5.893, 7.117, 17.431], [8.213, 9.849, 17.213], [4.66, 1.475, 16.753]]}, "structure_after_r2SCAN": {"cell_angstrom": [10.5, 10.5, 30.0], "elements": "O Si O Si O O Si Si O Si O Si O O O O Si O O O O Si Si O O O Si O O O O O Si O O O O Si O O O O Si O O Si Si Si O O O Si O O Si O O O O O O Si Si O O O O O Si Si Si Si O Hf O O Hf O O O Hf Hf O O O Hf O Hf O Hf O O Hf O O O O Hf O O O O O Hf Hf O O Hf Hf O O Hf Hf O Hf O O Hf O O O O O O O O Hf O Hf O Hf O O O O O O Hf O O O Hf Hf Hf O O B O O B Ca O O O Ca O B Ca O Ca O B O O O B Ca Ca B O O", "tags": "001110000111110001010111100110010101011101101011111100110110000000000011112222222112121111212222121111112121222222222121111222211122121211112111111111111111111111111111111", "positions_angstrom": [[10.264, 2.8, 5.56], [2.263, 7.018, 7.104], [5.756, 2.953, 14.872], [8.792, 1.15, 10.78], [4.531, 5.079, 9.075], [3.798, 2.827, 8.349], [10.419, 5.594, 7.599], [8.931, 3.667, 6.068], [3.517, 6.931, 6.101], [3.824, 6.771, 17.374], [4.855, 0.693, 10.618], [4.344, 1.701, 11.755], [8.926, 2.716, 14.52], [5.739, 8.821, 10.528], [2.628, 7.058, 8.684], [5.298, 7.05, 7.925], [6.586, 6.3, 8.517], [10.269, 1.405, 16.416], [7.691, 7.498, 8.582], [8.767, 6.838, 10.934], [1.378, 5.684, 6.921], [10.491, -0.017, 17.056], [4.919, 7.925, 11.584], [10.312, 0.555, 10.782], [1.322, 10.354, 13.907], [4.754, 1.205, 6.408], [3.985, 2.627, 6.744], [7.552, 0.263, 10.216], [3.371, 1.039, 14.964], [5.816, 10.239, 8.378], [1.142, 0.468, 6.19], [6.158, 7.134, 12.285], [9.658, 3.0, 8.63], [2.922, 1.368, 12.434], [2.437, 2.69, 6.196], [1.309, 2.567, 14.231], [10.167, 6.987, 8.376], [7.331, 6.185, 11.547], [8.951, 2.526, 9.96], [5.414, 7.08, 17.064], [7.506, 3.908, 5.282], [1.725, 7.544, 12.668], [6.017, 10.293, 9.959], [3.308, 9.922, 7.5], [9.439, 0.007, 13.991], [5.055, 7.336, 6.338], [0.547, 9.763, 10.111], [9.064, 7.511, 9.457], [6.675, 5.756, 10.094], [8.358, 1.597, 12.242], [9.722, 8.854, 9.989], [3.747, 3.762, 9.63], [1.452, 8.335, 6.596], [1.031, 9.946, 8.596], [3.346, 6.043, 9.674], [4.282, 3.121, 10.989], [5.306, 8.948, 6.114], [2.437, 4.705, 10.034], [7.923, 5.334, 12.752], [5.923, 6.235, 5.472], [10.247, 4.506, 8.782], [1.723, 9.815, 7.175], [6.281, 4.722, 6.043], [6.855, 5.044, 7.533], [4.933, 3.802, 6.115], [8.547, 2.899, 7.451], [9.44, 5.187, 6.378], [0.447, 2.175, 8.045], [0.943, 2.064, 6.475], [4.836, 10.209, 7.072], [2.178, 1.283, 13.892], [8.578, 1.346, 13.798], [8.795, 3.731, 16.897], [1.785, 9.282, 19.016], [1.7, 6.393, 24.396], [1.695, 8.835, 24.458], [10.449, 2.447, 24.035], [3.446, 6.442, 22.438], [5.195, 6.392, 24.395], [3.447, 1.194, 22.454], [3.446, 7.688, 24.027], [10.619, 3.444, 15.642], [10.097, 2.971, 19.409], [10.446, 9.167, 22.645], [7.753, 6.667, 16.426], [6.948, 2.447, 24.036], [5.212, 7.795, 20.319], [6.794, 1.228, 20.354], [8.606, 7.896, 20.55], [3.525, 6.727, 20.334], [6.943, 6.446, 22.437], [7.28, 2.806, 19.13], [1.699, 5.029, 22.92], [3.446, 3.912, 22.638], [8.697, 8.835, 24.46], [1.697, 3.591, 24.454], [5.531, 3.727, 17.056], [10.446, 7.69, 24.028], [8.725, 0.238, 20.731], [3.772, 5.573, 18.54], [7.112, 0.135, 18.675], [5.238, 2.54, 20.533], [5.197, 0.065, 20.772], [10.454, 6.725, 20.307], [5.197, 10.281, 22.936], [1.616, 10.464, 20.798], [10.449, 6.442, 22.441], [1.532, 3.933, 19.073], [8.698, 10.283, 22.938], [6.948, 3.917, 22.641], [8.698, 1.149, 24.413], [3.447, 2.444, 24.036], [1.697, 10.281, 22.936], [10.45, 3.913, 22.636], [8.7, 5.029, 22.917], [1.7, 1.148, 24.412], [5.195, 8.833, 24.456], [10.588, 1.341, 20.435], [5.198, 1.147, 24.411], [3.253, 0.159, 18.828], [5.138, 5.264, 20.789], [10.42, 8.14, 18.793], [10.409, 5.516, 18.686], [6.948, 9.171, 22.648], [8.7, 3.592, 24.45], [6.947, 1.198, 22.454], [6.946, 7.689, 24.027], [3.301, 7.95, 18.452], [8.659, 9.286, 19.033], [10.541, 0.195, 18.744], [5.196, 5.028, 22.919], [3.446, 9.167, 22.645], [8.736, 5.309, 20.76], [10.448, 1.194, 22.455], [1.786, 7.832, 20.499], [8.695, 6.394, 24.391], [1.713, 2.494, 20.596], [3.481, 1.461, 20.304], [1.724, 5.31, 20.671], [4.325, 9.703, 16.174], [5.196, 3.59, 24.452], [8.67, 4.304, 18.777], [5.277, 3.976, 19.094], [6.903, 6.725, 20.339], [5.494, 1.725, 12.871], [10.154, 5.314, 15.001], [2.368, 8.479, 12.007], [3.763, 8.766, 12.405], [1.329, 3.732, 17.15], [6.067, 1.877, 14.059], [7.896, 1.544, 16.896], [3.426, 3.072, 18.966], [1.804, 9.266, 10.999], [7.19, 7.927, 18.39], [7.756, 4.828, 14.981], [1.292, 9.538, 16.891], [5.343, 2.747, 16.193], [10.146, 7.151, 16.502], [6.882, 5.38, 18.845], [2.628, 8.588, 14.93], [3.946, 6.84, 10.895], [10.567, 9.742, 14.143], [7.074, 1.018, 14.465], [2.831, 6.746, 16.16], [10.522, 8.458, 14.546], [4.221, 0.495, 15.913], [5.15, 9.409, 18.384], [10.26, 6.526, 13.077], [6.819, 7.132, 17.253], [9.072, 9.67, 17.003], [5.057, 1.441, 16.575]]}, "run_times": ["melt and quench of 2 cells with the learned potential PET-MAD, 64 runs (171 atoms): 2,069 to 6,524 s each on 4 vCPUs (AMD EPYC, Intel Xeon).", "r²SCAN relaxation, 128 runs (171 atoms): 123 to 849 s each on 16 vCPUs (AMD EPYC, Intel Xeon).", "HSE06 single point, 4 runs (171 atoms): 473 to 707 s each on 16 vCPUs (AMD EPYC)."]}